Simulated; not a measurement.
{"what": "The passage of one Al atom through monolayer 1H-WS₂ with O in place of one S of the upper face.", "series": ["Metals through monolayer 1H-WS₂ with O in place of one S of the upper face (the metal changes)", "Al through openings in monolayer 1H-WS₂ (the opening changes)", "Al through sheets with O in place of one chalcogen of the upper face (the sheet changes)"], "method": "Plane-wave PAW DFT in our DFT code, with a smooth cutoff about 540 eV, Gaussian smearing of 0.01 eV, a dipole correction and a search for lower electronic states at each minimum and top. Structures, and every value that names no other method, are from r²SCAN+rVV10 on Γ alone, at its own lattice constant. The values of HSE06+rVV10, rev-vdW-DF2, RPBE are single points at those structures, and not their own minima or saddles. HSE06's rVV10 has our DFT code's own fitted damping. RPBE has no dispersion. Each value under energies includes the change that r²SCAN+rVV10 gave on a Γ-centred 3×3 k-mesh. The periodic cell is neutral, with one guest, and the sheet free-standing, with no substrate, metal film or field. Energies are static, with no zero-point or thermal terms, and with collinear spin and no spin–orbit coupling.", "search": "The learned potential PET-MAD-S 1.6 proposed the structures: it dropped the atom on up to ten spots of each face (or of one, where they're alike) and put it at 16 random places in the sheet, all within 2.4 Å of the defect's middle, and relaxed 14 ways through, of which 3 had their minima relaxed in DFT. The minima and tops given here were then relaxed in r²SCAN+rVV10, with every atom free and the cell fixed, the tops by a climbing elastic band. The atom was also dropped into the widest channel in r²SCAN+rVV10 itself. The path is the lowest over all those hops, which may be joined through copies by symmetry. Hops that looked far lower than the highest weren't climbed. No path was tried on which the atom stays behind in place of one of the sheet's, so a lower route may exist.", "lab_check": "The barriers are unchecked, as we found no measured one for a metal's passage through a known opening. Against related measurements, mostly on supported sheets or bulk crystals, r²SCAN+rVV10 missed two of our marks. Taking a top under the free atom's energy plus 0.3 eV as passable, it gave 4 of 5 reported outcomes (3 of them inferred with DFT's help), but not the only one that was blocked, Au at bilayer silica. For K on graphene it gave a binding 46% (0.46 eV) stronger, and a height just over 7% lower, than those on graphite, against marks of 25% and 7%. It met our marks on 6 bond lengths in graphene's holes (1.2% off on average; 4 are EXAFS fits of N-doped carbon powders) and on adatoms' sites and magnetism (5 of 6 right, but not Co's site).", "known_errors": "The search can miss a lower path or minimum. A second one, with other random starts and twice the effort, moved 5 of 58 random cases' barriers by over 0.1 eV: one down by 0.4 eV (53%), and four up by 8 to 14%. Another learned potential led DFT to a barrier over 0.1 eV lower in 2 of 27 (by 4 to 5%), and to such a deeper minimum in 1 of 28 (by 7% of its binding). Cells about twice as large moved 10 barriers by 0.05 eV on average (1.5% of their mean, but 45% of the smallest), and their binding energies by up to 7%, though the cases that depend most on the k-mesh weren't among them. In 4 cases VASP, on the same structures, differed by up to 0.02 eV in the barrier (at most 8%) and up to 0.13 eV in the binding energy (29% of that one).", "definitions": "A minimum counts if the guest has pulled none of the sheet's atoms from its place and lies within 3.2 Å of the defect's axis, or else only where no other was found. A landing is the lowest such one that an atom dropped from that side relaxed into, which can lie within the sheet, or at which the proposed paths stopped at over 2.1 Å from the middle on that side, if the way from there has the same top. A barrier is the path's top over that landing, so it leaves out the energy to get away again afterwards. The binding energy is the free atom's and the empty sheet's, less that of the deepest minimum that counts, which needn't lie on the path. A height is over the sheet's middle plane, as that lies about the atom. The solid metal is fcc Al.", "empty_sheet": {"cell": "W27S53O1", "unstrained_lattice_constant_A": 3.17, "faces_are_alike": false, "widest_straight_channel_radius_to_the_nuclei_A": 1.78, "cell_moment_muB": {"r²SCAN+rVV10": 0.0, "HSE06+rVV10": 0.0, "rev-vdW-DF2": 0.0, "RPBE": 0.0}, "highest_filled_and_lowest_empty_level_from_the_upper_vacuum_eV": {"r²SCAN+rVV10": [-5.95, -4.04], "HSE06+rVV10": [-6.23, -3.89]}, "about": "This is the lowest form that was found from starts near the plain cut. One whose atoms have hopped to other sites could be lower.", "largest_move_as_the_opening_relaxed_A": 0.17}, "free_atom_moment_muB": {"r²SCAN+rVV10": 1.0, "HSE06+rVV10": 1.0, "rev-vdW-DF2": 1.0, "RPBE": 1.0}, "energies": {"barrier_from_above_eV": {"r²SCAN+rVV10": 4.77, "HSE06+rVV10": 4.8, "rev-vdW-DF2": 4.96, "RPBE": 4.77}, "barrier_from_below_eV": {"r²SCAN+rVV10": 4.11, "HSE06+rVV10": 4.12, "rev-vdW-DF2": 4.34, "RPBE": 4.32}, "binding_energy_eV": {"r²SCAN+rVV10": 1.74, "HSE06+rVV10": 1.82, "rev-vdW-DF2": 1.65, "RPBE": 0.96}, "top_over_the_free_atom_eV": {"r²SCAN+rVV10": 3.03, "HSE06+rVV10": 2.98, "rev-vdW-DF2": 3.31, "RPBE": 3.81}, "deepest_minimum_over_the_solid_metal_eV": {"r²SCAN+rVV10": 2.0}, "top_over_the_solid_metal_eV": {"r²SCAN+rVV10": 6.76}, "deepest_minimum_over_an_adatom_on_the_perfect_sheet_eV": {"r²SCAN+rVV10": -0.65, "HSE06+rVV10": -0.66, "rev-vdW-DF2": -0.61, "RPBE": -0.45}, "top_over_an_adatom_on_the_perfect_sheet_eV": {"r²SCAN+rVV10": 4.11, "HSE06+rVV10": 4.14, "rev-vdW-DF2": 4.35, "RPBE": 4.32}}, "agreement": {"barrier_from_above": "The 4 functionals span 0.19 eV (4% of r²SCAN+rVV10's value), and agree on the sign.", "binding_energy": "The 4 functionals span 0.86 eV (49% of r²SCAN+rVV10's value), and agree on the sign.", "top_over_the_free_atom": "The 4 functionals span 0.83 eV (27% of r²SCAN+rVV10's value), and agree on the sign."}, "rates": {"about": "log₁₀ of the passages a second of an atom at the upper landing, by Arrhenius's law with an assumed, and not calculated, attempt frequency of 10¹³ per second. It leaves out getting away on the far side, and the atom's leaving by easier ways.", "at_100_C": {"r²SCAN+rVV10": -51.4, "HSE06+rVV10": -51.8, "rev-vdW-DF2": -54.0, "RPBE": -51.4, "spread_in_decades": 2.6}, "at_400_C": {"r²SCAN+rVV10": -22.7, "HSE06+rVV10": -22.9, "rev-vdW-DF2": -24.1, "RPBE": -22.7, "spread_in_decades": 1.4}}, "landing_from_above": {"height_A": 2.88, "nearest_neighbours_A": {"O": [1.86]}, "guest_hirshfeld_moment_muB": 0.0, "guest_bader_charge_e": 1.02, "largest_move_of_a_sheet_atom_A": 0.07, "cell_moment_muB": {"r²SCAN+rVV10": 1.0, "HSE06+rVV10": 1.0, "rev-vdW-DF2": 1.0, "RPBE": 1.0}, "about_the_moments": "On the finer k-mesh r²SCAN+rVV10 gives the cell 0.56 μB, so these moments, and the splitting of any levels, come partly from the coarser one.", "highest_filled_and_lowest_empty_level_from_the_upper_vacuum_eV": {"r²SCAN+rVV10": [-4.02, -3.94], "HSE06+rVV10": [-4.07, -3.8]}}, "landing_from_below": {"height_A": -3.36, "nearest_neighbours_A": {"S": [2.58, 2.58, 2.6], "W": [3.34]}, "guest_hirshfeld_moment_muB": 0.0, "guest_bader_charge_e": 0.98, "largest_move_of_a_sheet_atom_A": 0.06, "cell_moment_muB": {"r²SCAN+rVV10": 1.0, "HSE06+rVV10": 1.0, "rev-vdW-DF2": 1.0, "RPBE": 1.0}, "about_the_moments": "On the finer k-mesh r²SCAN+rVV10 gives the cell 0.56 μB, so these moments, and the splitting of any levels, come partly from the coarser one.", "highest_filled_and_lowest_empty_level_from_the_upper_vacuum_eV": {"r²SCAN+rVV10": [-4.16, -4.07], "HSE06+rVV10": [-4.22, -3.93]}}, "top_of_the_path": {"height_A": -0.71, "nearest_neighbours_A": {"O": [1.9], "S": [2.11, 2.32], "W": [2.34, 2.52, 2.85, 3.0]}, "guest_hirshfeld_moment_muB": 0.04, "guest_bader_charge_e": 2.27, "sheet_bonds_opened": ["O–W from 2.06 to 3.02 Å", "S–W from 2.41 to 4.33 Å"], "largest_move_of_a_sheet_atom_A": 1.24, "cell_moment_muB": {"r²SCAN+rVV10": 1.0, "HSE06+rVV10": 1.0, "rev-vdW-DF2": 1.0, "RPBE": 1.0}, "highest_filled_and_lowest_empty_level_from_the_upper_vacuum_eV": {"r²SCAN+rVV10": [-5.37, -4.93], "HSE06+rVV10": [-5.64, -4.82]}, "energy_of_bending_the_sheet_alone_eV": 7.9}, "path": {"about": "From above to below, in r²SCAN+rVV10, without the finer mesh. Energies count from the landing from above, and the images' include the smearing's entropy.", "steps": [{"minimum_eV": 0.0, "height_A": 2.88, "nearest_neighbours_A": {"O": [1.86]}}, {"hop": "climbed", "top_eV": 4.44, "images_height_A": [2.88, 2.75, 2.2, 1.88, 1.37, 1.07, 0.72, 0.34, 0.01], "images_eV": [0.0, 0.23, 0.71, 1.28, 2.85, 3.64, 4.44, 4.18, 4.05], "images_cell_moment_muB": [1.0, 1.0, 1.0, 1.0, 1.0, 1.0, 1.0, 1.0, 1.0]}, {"minimum_eV": 4.05, "height_A": 0.01, "nearest_neighbours_A": {"O": [1.77], "S": [2.23], "W": [2.36, 2.5, 2.82, 2.93]}}, {"hop": "climbed", "top_eV": 4.82, "images_height_A": [0.01, -0.36, -0.71, -1.18, -1.68, -1.86, -2.26, -2.91, -3.36], "images_eV": [4.05, 4.37, 4.82, 4.53, 3.29, 2.41, 2.55, 1.54, 0.65], "images_cell_moment_muB": [1.0, 1.0, 1.0, 1.0, 1.0, 1.0, 1.0, 1.0, 1.0], "its_dips_relaxed": [{"minimum_eV": 2.41, "height_A": -1.87, "nearest_neighbours_A": {"S": [2.14, 2.15, 2.33], "W": [2.45]}}]}, {"minimum_eV": 0.65, "height_A": -3.36, "nearest_neighbours_A": {"S": [2.58, 2.58, 2.6], "W": [3.34]}}], "crosses_this_far_from_the_axis_A": 1.1, "higher_paths_tops_eV": [5.1, 5.43]}, "structures": {"about": "Cartesian positions in Å, from r²SCAN+rVV10, of the guest and of 24 of the sheet's atoms about its way.", "cell": [[14.265, 8.236, 0.0], [-14.265, 8.236, 0.0], [0.0, 0.0, 17.0]], "empty": ["W 3.15 -1.82 -0.02", "W 1.52 0.88 -0.08", "S 3.10 0.01 1.53", "S 3.17 0.01 -1.59", "W 4.74 0.92 0.00", "W -1.52 0.88 -0.08", "O 0.00 0.00 1.01", "S 0.00 0.00 -1.73", "S -1.55 2.68 1.53", "S -1.60 2.74 -1.59", "W 0.00 3.64 -0.02", "S 1.55 2.68 1.53", "S 1.60 2.74 -1.59", "W 3.16 3.64 0.00", "S 4.74 2.74 1.57", "W -3.15 -1.82 -0.02", "S -1.54 -2.68 1.53", "S -1.57 -2.75 -1.59", "W 1.58 -4.56 0.00", "W 0.00 -1.76 -0.08", "S 1.54 -2.68 1.53", "S 1.57 -2.75 -1.59", "S -3.10 0.01 1.53", "S -3.17 0.01 -1.59"], "landing_from_above": ["Al 0.54 0.31 2.83", "W 3.15 -1.83 -0.02", "W 1.56 0.90 -0.09", "S 3.11 -0.01 1.54", "S 3.19 0.01 -1.59", "W 4.75 0.93 0.00", "W -1.56 0.90 -0.07", "O 0.01 0.00 1.07", "S 0.00 0.00 -1.68", "S -1.56 2.70 1.55", "S -1.60 2.75 -1.59", "W -0.01 3.64 -0.02", "S 1.55 2.70 1.54", "S 1.60 2.76 -1.59", "W 3.17 3.65 0.00", "S 4.75 2.74 1.57", "W -3.15 -1.82 -0.02", "S -1.55 -2.70 1.54", "S -1.58 -2.76 -1.59", "W 1.57 -4.57 0.00", "W 0.00 -1.81 -0.07", "S 1.55 -2.70 1.55", "S 1.58 -2.76 -1.59", "S -3.11 0.00 1.54", "S -3.18 0.01 -1.59"], "landing_from_below": ["Al 1.69 0.97 -3.44", "W 3.14 -1.84 -0.03", "W 1.52 0.88 -0.10", "S 3.09 0.01 1.50", "S 3.20 0.00 -1.60", "W 4.76 0.94 -0.01", "W -1.54 0.90 -0.09", "O 0.00 0.00 0.96", "S -0.04 -0.02 -1.77", "S -1.56 2.68 1.53", "S -1.62 2.75 -1.60", "W -0.03 3.64 -0.03", "S 1.56 2.67 1.50", "S 1.60 2.78 -1.60", "W 3.19 3.65 -0.01", "S 4.75 2.74 1.57", "W -3.15 -1.82 -0.02", "S -1.54 -2.68 1.53", "S -1.58 -2.77 -1.59", "W 1.57 -4.57 0.00", "W 0.01 -1.78 -0.09", "S 1.54 -2.69 1.53", "S 1.57 -2.78 -1.60", "S -3.09 0.01 1.53", "S -3.19 0.01 -1.59"], "top_of_the_path": ["Al 1.06 0.13 -0.77", "W 3.14 -1.90 -0.03", "W 2.32 1.58 0.57", "S 3.33 -0.17 1.74", "S 3.27 0.06 -1.47", "W 4.90 0.85 0.11", "W -1.67 0.79 -0.23", "O -0.14 -0.17 0.66", "S -0.45 -0.28 -2.19", "S -1.56 2.55 1.48", "S -1.52 2.74 -1.59", "W 0.02 3.69 0.09", "S 1.53 3.16 1.98", "S 1.72 2.88 -1.36", "W 3.21 3.95 0.16", "S 4.78 2.76 1.65", "W -3.22 -1.89 -0.11", "S -1.63 -2.77 1.45", "S -1.75 -2.94 -1.74", "W 1.55 -4.59 -0.07", "W -0.17 -2.00 -0.27", "S 1.44 -2.72 1.43", "S 1.59 -2.84 -1.69", "S -3.13 -0.06 1.44", "S -3.34 -0.04 -1.69"]}, "run_times": ["relaxation with r²SCAN+rVV10 in our DFT code (3 atoms): 5 s on 8 vCPUs (AMD EPYC).", "starting structures, relaxed by the learned potential PET-MAD-S 1.6 (81 atoms): 51 s on 4 vCPUs (AMD EPYC).", "r²SCAN+rVV10 relaxations in our DFT code, with searches for lower electronic states, 15 runs (81 to 82 atoms): 87 to 1,045 s each on 16 vCPUs (AMD EPYC, Intel Xeon).", "a search for resting places and paths, by the learned potential PET-MAD-S 1.6 (82 atoms): 1,160 s on 8 vCPUs (AMD EPYC).", "r²SCAN+rVV10 climbing elastic band in our DFT code, with a search for lower electronic states at its top, 6 runs (82 atoms): 1,622 to 5,788 s each on 16 vCPUs (AMD EPYC, Intel Xeon).", "single points in our DFT code, with searches for lower electronic states, by r²SCAN+rVV10, rev-vdW-DF2, RPBE, 5 runs (1 to 82 atoms): 330 to 1,421 s each on 16 vCPUs (AMD EPYC, Intel Xeon).", "HSE06+rVV10 single point in our DFT code, started from r²SCAN+rVV10's, with searches for lower electronic states, 5 runs (1 to 82 atoms): 33 to 53 s each on one H200.", "single points in our DFT code, with searches for lower electronic states, by r²SCAN+rVV10 (81 atoms): 394 s on 16 vCPUs (AMD EPYC).", "r²SCAN+rVV10 relaxation of the solid metal in our DFT code (1 atoms): 16 s on 8 vCPUs (AMD EPYC)."]}